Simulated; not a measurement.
{"formula": "CsMnCl3·2H2O", "space_group": "Pcca", "property": "lattice thermal conductivity", "of": {"temperature_K": 300}, "method": {"name": "the phonons' Boltzmann equation with three-phonon, four-phonon and isotope scattering but none by spins, and wave-like tunnelling between branches, on forces from r²SCAN+U", "program": "The DFT code, phono3py 4.13 and FourPhonon 1.3, with our own scripts for the force constants", "known_error": "In our tests near 300 K, some in PBEsol, crystals that were too anharmonic for this method or had imaginary modes came out at 0.3 to 4 times the measured value."}, "notes": ["The forces are those of the antiferromagnetic state that was calculated, at 0 K. Heat that the spins carry is left out, and so is their scattering of phonons. That scattering would lower the lattice's part, above all where the spins are disordered. In our test at 300 K, MnF₂, MnO and MnTe, and NiO and Fe₂O₃ with a U, came out at 0.7 to 1.4 times their measured conductivities, but Cr₂O₃ at 3.4 times.", "An element's sites are numbered in the order in which the structure lists them.", "Wavevectors q are in the reciprocal axes of the conventional cell.", "The remaining notes are on the crystal's structure and ground state.", "In our tests on five chlorides and bromides, the gap in r²SCAN with a U was up to 1.5 eV too narrow.", "r²SCAN+U can choose the wrong magnetic order, or give one to a crystal that really has none."], "caution": "Some of these results are doubtful; see the notes after them.", "values": {"conductivity_W_per_m_K": null}, "structure": {"cell": {"a": 9.053, "b": 7.314, "c": 11.481}, "sites": [["Cs", "4d", 0.25, 0, 0.1482], ["Mn", "4c", 0, 0.4711, 0.25], ["O", "8f", 0.0705, 0.312, 0.87], ["H", "8f", 0.0227, 0.3069, 0.9462], ["H", "8f", 0.1766, 0.3016, 0.8847], ["Cl", "4e", 0.25, 0.5, 0.1499], ["Cl", "8f", 0.0896, 0.2268, 0.3915]], "relaxed_in": "r²SCAN+U (U = 1.7 eV on Mn)", "starting_structure": "a measured one from the Crystallography Open Database"}, "ground_state": {"method": "r²SCAN+U", "program": "dft", "energy_above_hull_meV_per_atom": 0, "magnetic_order": "antiferromagnetic"}, "notes_on_the_results": {"notes": ["The conductivity isn't settled, since the calculation gives its phonons a mean width of 16.5% of their frequencies, counting none as over 100%, which is too wide for the method, whose limit is 8%. That width may be the method's error, since the crystal has stiff bonds, with phonons up to 3552 cm⁻¹, and where such bonds swing, as in a molecular ion, this method can overstate four-phonon scattering. Without four-phonon scattering, whose calculated rates are unsure once they are so high, the mean width would be 4.6%. The fitted force constants give no imaginary phonon.", "The solution itself came to 0.87 W/(m K), as a mean over directions. That and the figures below may be far off, and count as no values. In our tests, crystals that were too anharmonic mostly came out at 0.4 to 0.9 times their measured conductivities, but CuI at 4 times. The force constants were fitted to the forces in 36 randomly displaced supercells, with Born charges found by perturbation theory with PBEsol+U, on the crystal as relaxed in that, with a U of 3.9 eV on Mn.", "By direction, the solution came to 1.40 W/(m K) along a, 0.33 along b and 0.88 along c.", "The heat capacity is 1.68 MJ/(m³ K). In displacements as large as classical thermal motion's, the cubic forces are 23% of the harmonic ones. The strongest bonds set that figure, which says little of a loosely held atom. Over all the modes, most of which carry little heat, the phonons' widths are on average 16.5% of their frequencies, and would be 4.6% without four-phonon scattering. Four-phonon collisions make 26% of the scattering of those that carry the heat.", "Half of the heat is carried by phonons below 33 cm⁻¹, and nine tenths below 157, in a spectrum that reaches 3552 and whose widest gap runs from 1642 to 3463. Half is carried by free paths of over 2.3 nm, in modes that hold 1.2% of the heat capacity. Half is carried by phonons that are faster than 1.2 km/s, and half by those that live longer than 2.6 ps. These medians follow whichever modes still carry the heat, so more scattering can raise them. Those figures are of the mean over directions. In the worst one, half of the heat is carried by modes that hold 0.16% of the heat capacity, and the carriers' velocities have a median component that way of 1.4 km/s, and their lifetimes a median of 6.3 ps. In the best, those are 4.1%, 0.86 km/s and 1.1 ps.", "By frequency, in steps of 20 cm⁻¹ from zero, the shares of the heat are 36, 21, 11, 6, 6, 5, 3, 3, 2 and 2%, with 5% above 200. By branch, counted from the lowest at each wavevector, the first 6 carry 17, 21, 9, 1, 8 and 1%, and the other 126 together 43%.", "These are the 8 modes with the largest shares of the heat on this mesh of 105 wavevectors, each with its number of equivalent wavevectors, its frequency, speed and lifetime, and their joint share: branch 3 at q = (0, 1/7, 0), ×2, 19 cm⁻¹, 2.9 km/s, 12 ps, 6.5%; branch 2 at q = (1/5, 0, 0), ×2, 13 cm⁻¹, 1.7 km/s, 18 ps, 4.4%; branch 2 at q = (0, 1/7, 0), ×2, 10 cm⁻¹, 1.5 km/s, 23 ps, 3.4%; branch 2 at q = (0, 0, 1/3), ×2, 16 cm⁻¹, 1.4 km/s, 13 ps, 3.2%; branch 2 at q = (1/5, 1/7, 0), ×4, 19 cm⁻¹, 1.7 km/s, 8.1 ps, 3.2%; branch 2 at q = (0, 1/7, 1/3), ×4, 20 cm⁻¹, 1.6 km/s, 6.4 ps, 3.1%; branch 1 at q = (0, 0, 1/3), ×2, 13 cm⁻¹, 1.4 km/s, 11 ps, 2.8%; branch 5 at q = (0, 0, 1/3), ×2, 32 cm⁻¹, 2.8 km/s, 2.6 ps, 2.4%. The modes nearest Γ also stand for the longer waves that the mesh misses, so their shares, and those of the lowest frequencies, depend on the mesh. The four-phonon rates are sampled at random, so the lifetime and share of a mode that is scattered mostly that way can be far off.", "It would be 13% higher without four-phonon scattering, 1% higher with one isotope of each element, and the same by relaxation times, which treat every collision as resisting the flow. Tunnelling between modes gives 75% of it, or 0.66 W/(m K), which is left out of the shares of the heat above. Our own correction for the longest sound waves, which phono3py's mesh samples poorly, gives 4% of the conductivity. In grains of 100 nm, whose walls scatter every phonon, it is 0.85 W/(m K), or 98% as much. That includes 0.66 W/(m K) of tunnelling, which was calculated again with the walls' scattering added to the modes' widths. Of the heat in those grains, tunnelling aside, half is carried below 37 cm⁻¹ and nine tenths below 164, and the lowest three branches carry 43%. With tunnelling, the conductivity within such a grain is 1.39 W/(m K) along a, 0.30 along b and 0.86 along c. Tunnelling isn't calculated again for the mean values without four-phonon scattering and with one isotope of each element, but is held at 0.66 W/(m K).", "By the fitted force constants, the lowest optical mode at Γ is 29 cm⁻¹, with 91% of its kinetic energy on Cs; and the lowest mode of the waves that double the cell, at q = (0, 0, 1/2), is 20 cm⁻¹, with 60% of its kinetic energy on Cs, 22% on Cl (14% on Cl2) and 11% on Mn. Under 40 cm⁻¹ the fit can be off by tens of cm⁻¹, and can hide a weak instability. A mode can be low because its atoms are heavy, so these shares needn't show which atom is held most loosely.", "At 300 K its phonons are strongly damped. Heat then also shifts their frequencies, which is left out, and can change the value by a third or more. The widths and the four-phonon share may be too high, and the conductivity too low, since the crystal has stiff bonds, with phonons up to 3552 cm⁻¹, and where such bonds swing, as in a molecular ion, this method can overstate four-phonon scattering. Hydrogen's zero-point motion is large, and its effect on the force constants is left out. In our test, r²SCAN gave LiH 1.5 times its measured conductivity, and NaH 3 times a pressed pellet's.", "A separate calculation of its harmonic spectrum, by frozen waves, found no imaginary mode at its own wavevectors."]}, "run_times": {"this_property": ["Drawing of randomly displaced supercells: 2 s on 4 vCPUs (AMD EPYC).", "r²SCAN+U single point, 40 runs (spin-polarised): from 20 s (176 atoms, 1 k-point) to 84 s (220 atoms, 2 k-points) on 16 vCPUs (AMD EPYC), summing to 29 min.", "PBEsol+U single point (44 atoms, 18 k-points, spin-polarised): 46 s on 4 vCPUs (AMD EPYC).", "PBEsol+U single point (44 atoms, 72 k-points, spin-polarised): 29 s on 16 vCPUs (AMD EPYC).", "PBEsol+U relaxation (44 atoms, 18 k-points, spin-polarised, 7 steps): 38 s on 16 vCPUs (AMD EPYC).", "PBEsol+U single point with band energies, 2 runs (44 atoms, 72 k-points, spin-polarised): 72 s (bands at 29 k-points) and 91 s (bands at 44 k-points) on 16 vCPUs (AMD EPYC).", "PBEsol+U DFPT permittivity and Born charges with their ground state (44 atoms, 18 k-points, further k-points of its own for the field's response, spin-polarised): 88 s on 16 vCPUs (AMD EPYC).", "phono3py and FourPhonon, phonon Boltzmann transport with three-phonon scattering and randomly sampled four-phonon processes, after a fit of force constants to given forces (44 atoms, 105 three-phonon q-points): 6.8 min on 16 vCPUs (Intel Xeon).", "Together these used 11 vCPU-hours."]}}